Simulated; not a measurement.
{"material": "amorphous Al₆₂Si₃₀Ba₈ oxynitride with 34% N", "nominal_atomic_percent": {"Al": 26.09, "Ba": 3.37, "N": 19.69, "O": 38.22, "Si": 12.63}, "how_its_cells_were_made": "The learned potential PET-MAD-S 1.6 cooled 6 melts of about 100 atoms (starting temperature 3800 to 4200 K) at 84 to 93 K/ps, with its pressure corrected to DFT's, to 45% of their starting temperature, and then to 300 K in a few ps. VASP, in r²SCAN+rVV10 without spin, then relaxed each glass's atoms and volume at 0 K. Springs kept the hot anions from pairing. So fast a quench leaves more disorder than a real glass has, and the composition may really crystallise or unmix.", "cell": "Number 1 of 6. One cell's values scatter about the glass's.", "atoms_in_the_cell": {"Al": 26, "Ba": 3, "N": 20, "O": 38, "Si": 13}, "structure": {"method": "A learned potential's quench, last relaxed in r²SCAN+rVV10 by our DFT code.", "cubic_cell_side_angstrom": 10.659, "positions_angstrom": {"Al": [[7.64, 7.78, 7.98], [1.4, 6.68, 5.52], [9.53, 1.79, 3.92], [5.16, 5.84, 4.87], [1.36, 1.61, 9.7], [7.1, 9.35, 10.22], [4.32, 1.83, 10.47], [10.15, 8.79, 9.81], [3.08, 0.91, 7.29], [2.78, 7.24, 2.71], [7.03, 1.99, 4.49], [8.05, 7.66, 4.47], [7.26, 1.78, 9.29], [1.36, 7.9, 8.29], [8.75, 6.49, 10.53], [4.75, 1.22, 2.76], [9.45, 3.38, 9.92], [1.66, 1.01, 4.18], [6.54, 9.2, 2.44], [7.73, 10.05, 5.54], [4.36, 7.21, 0.04], [2.95, 4.16, 6.02], [10.63, 6.63, 2.88], [0.57, 0.04, 6.92], [8.91, 5.6, 6.38], [2.01, 4.03, 9.04]], "Ba": [[6.05, 4.57, 8.36], [2.52, 3.66, 2.25], [4.16, 9.22, 5.19]], "N": [[9.87, 4.04, 6.31], [1.63, 4.93, 5.06], [0.36, 3.0, 8.9], [6.95, 0.03, 9.03], [10.59, 9.62, 5.46], [4.42, 4.19, 4.87], [0.0, 9.13, 7.98], [2.4, 7.47, 6.9], [8.39, 2.98, 8.48], [0.92, 10.33, 2.99], [7.54, 5.9, 4.88], [4.89, 10.01, 2.49], [0.74, 7.37, 9.85], [1.4, 7.69, 3.92], [9.44, 1.06, 2.27], [8.41, 8.13, 9.7], [0.5, 2.47, 4.29], [3.01, 4.82, 7.72], [9.92, 5.11, 3.68], [8.28, 8.45, 6.32]], "O": [[4.88, 5.95, 1.15], [1.69, 0.56, 8.33], [8.26, 3.18, 3.99], [1.04, 1.45, 0.76], [2.11, 0.37, 5.86], [10.39, 9.97, 0.38], [8.33, 0.87, 4.88], [4.18, 6.88, 3.77], [4.3, 10.48, 7.8], [1.77, 4.94, 10.5], [10.08, 1.34, 6.94], [9.94, 6.79, 1.22], [3.68, 2.42, 6.54], [5.64, 2.38, 9.48], [8.07, 6.09, 7.81], [9.83, 5.04, 10.37], [4.55, 2.35, 1.43], [1.51, 6.23, 1.85], [3.09, 1.44, 3.4], [4.86, 6.46, 6.52], [4.0, 6.87, 9.08], [6.28, 10.47, 6.35], [7.1, 9.13, 4.12], [9.59, 8.06, 3.56], [6.48, 2.86, 6.06], [7.15, 4.89, 2.46], [6.9, 7.46, 2.2], [3.28, 8.2, 1.18], [5.29, 1.51, 4.49], [6.05, 8.47, 8.09], [6.8, 1.48, 2.64], [7.16, 5.83, 0.05], [7.46, 10.16, 1.16], [3.77, 0.11, 0.03], [8.17, 2.05, 0.22], [2.89, 2.55, 9.67], [5.45, 8.68, 0.16], [10.35, 6.88, 6.24]], "Si": [[8.23, 4.8, 3.7], [3.57, 6.42, 7.57], [5.89, 10.1, 7.88], [4.25, 9.61, 1.01], [9.96, 8.51, 6.54], [6.48, 6.03, 1.51], [4.96, 2.76, 5.52], [0.32, 9.06, 3.93], [0.18, 4.06, 4.85], [0.67, 6.08, 0.29], [0.16, 0.32, 1.57], [7.95, 1.09, 1.56], [9.81, 2.81, 7.53]]}}, "density": {"method": "The volume that VASP's r²SCAN+rVV10 gave after the learned potential's quench.", "known_error": "It was 4% from the measured density (root mean square) in 45 oxide glasses and dense films.", "g_per_cm3": 3.25}, "thermal_conductivity": {"method": "Calculated by the harmonic theory of Allen and Feldman, in r²SCAN+rVV10 without spin, by our plane-wave PAW DFT code. That relaxed the cell's atoms again at its volume, to 0.003 eV/Å, and found its force constants by perturbation theory, at 500 eV and Γ. They were interpolated to 4×4×4 wavevectors, with the long-ranged forces of the Born charges. A mode's diffusivity sums its couplings to the others by the heat flux, and we gave that sum's delta function a Gaussian's standard deviation of 1.5 meV, which is four spacings of the lower half of the modes. The modes have Bose–Einstein statistics, and the structure is frozen at every temperature. Anharmonicity, the long free paths of sound waves, any electrons' heat and a film's interfaces are left out.", "known_error": "It usually reads low, and it failed its check on films. For about 55 bulk oxide glasses at room temperature, it gave a median 0.8 of the measured value, and 0.65 to 1.1 for eight in ten. About a quarter of those were measured as diffusivities, which we multiplied by our own heat capacities. For 19 oxide and nitride films the median was 0.8 too, but that range was 0.5 to 1.6, and it predicted the changes between one laboratory's films no better than assuming none. In–Zn and In–Ga–Zn oxides read 0.45 to 0.75, and no oxide of Hf or Zr could be checked. Other temperatures are nearly unchecked, and the cold values can be much lower still, as Si₃N₄'s was at 100 K.", "at_300_k_w_per_m_k": 1.11, "along_x_y_and_z_at_300_k_w_per_m_k": [1.08, 1.06, 1.19], "by_temperature_w_per_m_k": {"100 K": 0.441, "150 K": 0.689, "200 K": 0.874, "250 K": 1.01, "300 K": 1.11, "400 K": 1.24, "500 K": 1.32, "600 K": 1.37}}, "dielectric_response": {"method": "Perturbation theory in r²SCAN+rVV10 by our DFT code, on a shifted 2×2×2 mesh, with the ions' part from the harmonic modes at Γ. One soft mode can dominate that part in a cell.", "known_error": "These weren't themselves checked against measurements. In 356 oxide cells both constants were a median 2% above those of a method in VASP, whose static constant erred by about 25% against measured oxides. That one was 1.6 to 1.8 times too high for five of nine films with much La or Zr, and only 0.4 to 0.6 of the four highest measured constants, those of Nb₂O₅, SrTa₂O₆, LaLuO₃ and a bismuth borate.", "electronic_dielectric_constant": 3.19, "static_dielectric_constant": 9.27, "mean_born_charges_e": {"Al": 2.69, "Ba": 2.71, "N": -2.22, "O": -1.93, "Si": 3.06}}, "run_times": ["r²SCAN+rVV10 relaxation, perturbation theory with a field and Allen–Feldman sums in our DFT code (100 atoms): 404 s on 16 vCPUs (AMD EPYC)."]}